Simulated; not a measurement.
{"formula": "Ba4Mn3ScO12", "space_group": "R-3m", "property": "orbital make-up of the electronic states", "method": {"name": "r²SCAN+U (U = 1.7 eV on Mn), with Löwdin's projections of the states", "program": "our DFT code", "known_error": "In our tests on eleven compounds of Cr to Ni, VASP's U, which acts on other orbitals than our DFT code's, gave the d states 1 to 9 points more of the valence edge, in one made the lowest empty state another band's, and moved the d states' centre up by up to 0.4 eV and the anion's p down by up to 0.6 in the five where those were compared, while another choice of orbitals often changes a share by 10 to 60% of itself."}, "notes": ["Our DFT code projects the states on free atoms' orbitals, made orthogonal by Löwdin's method, and our own script averages over energy, so counts and shares are approximate.", "A shell's centre is the mean energy of the middle 80% of its filled states, over all its element's atoms, and its marks are the means around their 10% and 90% points. Its count includes its share of the bonds, so a formally empty shell has one too.", "What a shell has below the lowest energy that is counted, as in the 2s bands of N, O and F, is left out, so its count can be short.", "Energies are from the Fermi level, and states are counted down to −12 eV, or −17 for Ba 5p. A shell may have gaps between its marks, so its centre is a mean and needn't be a level. Weight in a distant band can pull a mark far out, and the centre too.", "The U lowers the filled states of the shell that it acts on and raises the empty ones, so these figures depend on its size.", "Densities of states are of both spins, and are converged to about 5%, except beside narrow peaks and in dips. Those at the Fermi level are averaged over about 0.1 eV, so beside a steep edge they take in its tail.", "The rest of the states lies in shells that aren't named, such as most elements' outer s, or in no orbital, as between the atoms. Most metals' empty p shells aren't projected on, so their neighbours' counts and shares take in part of that weight.", "The empty d shell of Ba is projected on for the shares, and not for the counts.", "The d shells of Ba and Sc are wide enough to take in part of the neighbours' states, so their weight in the filled states and at the Fermi level can be too high.", "These states are calculated without spin–orbit coupling, which would split Ba 5p.", "The remaining notes are on the crystal's structure and ground state.", "r²SCAN+U can choose the wrong magnetic order, or give one to a crystal that really has none."], "caution": "The crystal's structure or ground state is in some doubt; see the notes after the results.", "values": {"filled_shells": {"Ba 5p": {"electrons_per_atom": 5.9, "centre_eV": -10.38, "lower_mark_eV": -10.7, "upper_mark_eV": -9.2}, "Mn 3d": {"electrons_per_atom": 4.8, "centre_eV": -3.59, "lower_mark_eV": -5.0, "upper_mark_eV": -0.8}, "Sc 3d": {"electrons_per_atom": 1.3, "centre_eV": -2.61, "lower_mark_eV": -4.8, "upper_mark_eV": -0.9}, "O 2p": {"electrons_per_atom": 5.1, "centre_eV": -2.02, "lower_mark_eV": -4.3, "upper_mark_eV": -0.4}}, "states_at_the_fermi_level_per_eV_per_atom": 0.45, "mean_states_per_eV_per_atom_in_ranges_from_the_fermi_level": {"−1.5 to 0 eV": 1.0, "−0.3 to 0 eV": 0.86, "0 to 0.3 eV": 0.17, "0 to 1.5 eV": 0.033}, "shares_at_the_fermi_level_percent": {"O 2p": 85, "Mn 3d": 11, "Ba 5d": 2, "the rest": 2}, "states_at_the_fermi_level_per_eV_per_atom_of_its_element": {"Ba 5d": 0.04, "Mn 3d": 0.32, "Sc 3d": 0.033, "O 2p": 0.65}}, "structure": {"cell": {"a": 5.736, "c": 27.969}, "sites": [["Ba", "6c", 0, 0, 0.2138], ["Ba", "6c", 0, 0, 0.3713], ["Mn", "3a", 0, 0, 0], ["Mn", "6c", 0, 0, 0.0903], ["Sc", "3b", 0, 0, 0.5], ["O", "18h", 0.1467, 0.8533, 0.9568], ["O", "18h", 0.1592, 0.8408, 0.1246]], "relaxed_in": "r²SCAN+U (U = 1.7 eV on Mn)", "starting_structure": "a guess, made by putting other elements into another crystal's structure, and relaxing or resizing it with learned potentials"}, "ground_state": {"method": "r²SCAN+U", "program": "our DFT code", "energy_above_hull_meV_per_atom": 0, "magnetic_order": "antiferromagnetic", "kind_of_order_is_decided_in_this_method": false}, "notes_on_the_results": {"notes": ["Within 1.5 eV of the Fermi level the density of states, per eV and atom and averaged over about 0.1 eV, is highest (1.38) at −0.60 eV. It stays above half of that from −1.23 to −0.08 eV. Within 1.5 eV of the Fermi level it is lowest (0.000) at +1.40 eV.", "The remaining notes are on the crystal's structure and ground state.", "The magnetic order is undecided, since the lowest states are too close to rank with confidence.", "In its magnetic order, a distortion strains the crystal by up to 0.7% and shifts atoms by up to 0.02 Å, which is averaged out in the structure that is given.", "The electrons with a U may settle in several states, and this is the lowest that a search found in this cell.", "The ground state's Fermi level lies less than 0.1 eV below a gap of about 2.6 eV, with 2 holes between them for every 40 atoms. A functional without exact exchange, or a high symmetry, can spread out a carrier that the real crystal traps.", "The crystal comes out as a metal with its U, which suits insulators: a U favours moments, and an order of charges or orbitals that would open a gap can be missed."]}, "run_times": {"this_property": ["Our DFT code, r²SCAN+U single point with density of states, 2 runs (40 atoms, 96 k-points, 588-point k-mesh for the density of states, spin-polarised): 7.2 to 12 min each on 16 vCPUs (AMD EPYC).", "Of these, the runs added for the analysis of the shells (methods run: r²SCAN+U) used 3.2 vCPU-hours.", "Of these, the runs added for the analysis of the Fermi level (methods run: r²SCAN+U) used 1.9 vCPU-hours.", "A calculation may also rest on runs that weren't added for it."]}}